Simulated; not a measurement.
{"formula": "Rb3PaO4", "space_group": "Cmmm", "property": "refractive index and optical absorption", "method": {"name": "r²SCAN by independent particles, moved to HSE06's gap, without excitons, local fields, phonons or spin–orbit coupling", "program": "dft", "known_error": "In our tests on 54 crystals with direct gaps over 1.2 eV, it missed the refractive index measured below the gap by 3% on average, while Abbe numbers were about a quarter too high, and absorption near the edge was often only half the measured."}, "notes": ["If p, d or f levels of Pa form a band edge, spin–orbit coupling mixes them, which can brighten a weak or forbidden transition, though not one that parity forbids, and can shrink the spread between polarisations. r²SCAN misplaces the f levels of Pa, so the transitions from or to them are unreliable.", "The onsets share the error of HSE06's gap. In our three tests on gaps that end in an empty f level, HSE06 without spin–orbit coupling lay 0 to 1.1 eV above the measured optical gap.", "The remaining notes are on the crystal's structure and ground state.", "Few compounds of Pa have been made, so a missing competing phase is likelier than usual.", "Where empty 5f levels set the gap, that in r²SCAN can be far narrower than a hybrid functional's, and we haven't tested it against measurement.", "With spin–orbit coupling a gap in r²SCAN is usually too narrow, so it needn't be nearer the real one than the gap without."], "caution": "Some of these results are doubtful; see the notes after them.", "values": {"refractive_index_at_long_wavelengths": 1.78, "electronic_permittivity": 3.18, "refractive_index_at_589_nm": 1.81, "refractive_index_at_589_nm_by_polarisation": {"along a": 1.75, "along b": 1.87, "along c": 1.82}, "birefringence_at_long_wavelengths": 0.108, "birefringence_at_589_nm": 0.116, "abbe_number": 35, "onset_of_direct_absorption_at_1_per_μm_eV": 4.8, "onset_above_band_gap_eV": 0.93, "onset_of_direct_absorption_at_10_per_μm_eV": 5.38, "direct_absorption_at_589_nm_per_μm": 0, "efficiency_of_an_ideal_solar_cell_0.5_μm_thick_by_direct_absorption_percent": 0.0}, "structure": {"cell": {"a": 7.66, "b": 11.605, "c": 3.668}, "sites": [["Rb", "2a", 0, 0, 0], ["Rb", "4f", 0.25, 0.25, 0.5], ["Pa", "2b", 0.5, 0, 0], ["O", "4h", 0.3088, 0, 0.5], ["O", "4i", 0, 0.3253, 0]], "relaxed_in": "r²SCAN", "starting_structure": "a calculated one from the Alexandria database"}, "ground_state": {"method": "r²SCAN", "program": "dft", "energy_above_hull_meV_per_atom": 36, "magnetic_order": "none"}, "notes_on_the_results": {"notes": ["Every transition is moved up by 0.94 eV, which makes the least direct gap 3.86 eV, as in HSE06. That is also its band gap.", "The transition across r²SCAN's least direct gap, at Γ, is weak: its Kane energy 2|p|²/m is 0.17 eV, as a mean over polarisations (0.00 along a, 0.51 along b and 0.00 along c). The first transition at that point whose mean Kane energy is 1 eV or more lies 1.49 eV higher.", "Direct absorption that is under 1 per μm, but can still matter in a thick piece, begins at the least direct gap of 3.86 eV.", "Some polarisation reaches 1 per μm at 3.96 eV, and at 4.92 eV all of them do, a spread of 0.96 eV. By axis, it is first reached at 4.92 eV along a, 3.96 eV along b and 4.91 eV along c.", "Up to 11 eV, the mean ε₂, smoothed by 0.1 eV, has peaks of 2.8 at 6.8 eV, 3.1 at 8.1 eV and 3.7 at 10.1 eV.", "Spin–orbit coupling, which is left out, narrows the least direct gap by 0.13 eV, and may move the onsets by as much.", "The remaining notes are on the crystal's structure and ground state.", "The crystal lies 36 meV per atom above another structure of this formula, one built by analogy with a form of Rb₃PuO₄, in space group P2/c."]}, "run_times": {"this_property": ["HSE06 single point with band energies (8 atoms, 54 k-points, bands at 3 k-points): 35 s on 16 vCPUs (Intel Xeon).", "r²SCAN single point with independent-particle optics (8 atoms, 96 k-points, 24-point k-mesh for the optics, 76 bands, k·p interpolation between the k-points): 44 s on 4 vCPUs (Intel Xeon).", "r²SCAN single point with independent-particle optics (8 atoms, 96 k-points, 1 k-point for the optics, 28 empty bands): 19 s on 4 vCPUs (Intel Xeon).", "Together these used 14 vCPU-minutes."]}}